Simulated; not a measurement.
{"formula": "K3AsSe3", "space_group": "P2_13", "property": "electric field gradients and quadrupole couplings", "method": {"name": "r²SCAN+rVV10", "program": "dft", "known_error": "In our tests on 74 crystals, 83 quadrupole couplings of various elements lay typically 10% from the measured ones, and within 25% four times in five, though small ones can be far off."}, "notes": ["The gradients are for atoms at rest. Vzz is the tensor's principal value of largest size. A coupling is the size of eQVzz/h, for the isotope's tabulated quadrupole moment Q (Stone, IAEA, INDC(NDS)-0833, 2021). A site's number counts its element's sites in the structure's order.", "The remaining notes are on the crystal's structure and ground state.", "The gap in r²SCAN+rVV10 is typically 20 to 30% too narrow, by our tests."], "structure": {"cell": {"a": 9.635}, "sites": [["K", "4a", 0.0755, 0.0755, 0.0755], ["K", "4a", 0.3139, 0.3139, 0.3139], ["K", "4a", 0.8188, 0.8188, 0.8188], ["As", "4a", 0.5248, 0.5248, 0.5248], ["Se", "12b", 0.0045, 0.2123, 0.3977]], "relaxed_in": "r²SCAN+rVV10", "starting_structure": "a calculated one from the Materials Project"}, "values": {"sites": {"K1": {"Vzz_1e21_V_per_m2": -0.46, "asymmetry": 0.0, "isotope": "39K", "quadrupole_coupling_size_MHz": 0.664, "highest_NQR_line_MHz": 0.332}, "K2": {"Vzz_1e21_V_per_m2": -0.81, "asymmetry": 0.0, "isotope": "39K", "quadrupole_coupling_size_MHz": 1.18, "highest_NQR_line_MHz": 0.59}, "K3": {"Vzz_1e21_V_per_m2": 0.24, "asymmetry": 0.0, "isotope": "39K", "quadrupole_coupling_size_MHz": 0.353, "highest_NQR_line_MHz": 0.177}, "As": {"Vzz_1e21_V_per_m2": -15.9, "asymmetry": 0.0, "Vzz_axis": "along ⟨111⟩", "isotope": "75As", "quadrupole_coupling_size_MHz": 120, "highest_NQR_line_MHz": 60.0}, "Se": {"Vzz_1e21_V_per_m2": 39.6, "asymmetry": 0.1}}}, "ground_state": {"method": "r²SCAN+rVV10", "program": "dft", "energy_above_hull_meV_per_atom": 0, "magnetic_order": "none"}, "notes_on_the_results": {"notes": ["Among the atoms of As, Vzz lies along 4 different directions.", "By Löwdin's projections, As's p orbital along the axis of Vzz holds 1.20 electrons, and the two across it 0.87 each on average. These counts move charge from anions to cations, so they compare only between sites with like neighbours, and to about 0.03 electron. In our tests such counts followed large changes of a gradient, but not always those of about 10%."]}, "run_times": {"this_property": ["r²SCAN+rVV10 single point with electric field gradients (28 atoms, 54 k-points): 30 s on 16 vCPUs (AMD EPYC).", "r²SCAN+rVV10 single point (28 atoms, 54 k-points): 28 s on 16 vCPUs (AMD EPYC).", "Together these used 15 vCPU-minutes."]}}